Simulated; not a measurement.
{"formula": "Sr3Ga3NbSi2O14", "space_group": "P321", "property": "Raman spectrum", "method": {"name": "harmonic modes at Γ, from force constants, Born charges and Raman tensors by perturbation theory in r²SCAN, with Placzek's formula for a powder's areas at 532 nm and 300 K, off resonance", "program": "The DFT code, with our own scripts for the modes, their symmetries and their areas", "known_error": "In our tests on 40 insulators, half of 110 measured Raman lines were met within 1.4%, and nine in ten within 7%; the line of largest area was the one that is measured strongest in 8 of 10 crystals (whose spectra we took from memory), and no efficiency was set against a measured one."}, "notes": ["Strongest means of largest area. Widths aren't calculated, and a narrow line may stand taller.", "Only a few kinds of bond are examined in naming a mode's motion, so it may also stretch others.", "Stability away from Γ wasn't calculated.", "The remaining notes are on the crystal's structure and ground state.", "In a wide-gap oxide of Ti, V, Nb, Ta, Mo or W, the gap in r²SCAN is typically 0 to 15% below the measured edge of absorption, by our tests."], "caution": "Some of these results are doubtful; see the notes after them.", "structure": {"cell": {"a": 8.3, "c": 5.081}, "sites": [["Sr", "3e", 0.4281, 0, 0], ["Ga", "3f", 0.746, 0, 0.5], ["Nb", "1a", 0, 0, 0], ["Si", "2d", "1/3", "2/3", 0.464], ["O", "2d", "1/3", "2/3", 0.7782], ["O", "6g", 0.0941, 0.2217, 0.7682], ["O", "6g", 0.1668, 0.6927, 0.3305]], "relaxed_in": "r²SCAN", "starting_structure": "a calculated one from the Materials Project"}, "values": {"lines_allowed_by_symmetry": 32, "strongest_line_cm-1": 548, "strongest_line_percent_of_area": 20, "strongest_line_efficiency_1e-9_per_cm_per_sr": 43, "total_efficiency_1e-9_per_cm_per_sr": 220, "lines": [{"frequency_cm-1": 98, "symmetry": "E", "area_percent_of_strongest": 3, "kinetic_energy_and_motion": "Sr 78%"}, {"frequency_cm-1": 113, "symmetry": "E", "area_percent_of_strongest": 3, "kinetic_energy_and_motion": "Sr 40%, Ga 35%, O 18%"}, {"frequency_cm-1": 122, "symmetry": "E", "area_percent_of_strongest": 16, "kinetic_energy_and_motion": "Sr 61%, O 19%"}, {"frequency_cm-1": 125, "symmetry": "A1", "area_percent_of_strongest": 7, "kinetic_energy_and_motion": "Sr 78%"}, {"frequency_cm-1": 146, "symmetry": "E", "area_percent_of_strongest": "<1", "kinetic_energy_and_motion": "Sr 32%, Ga 30%, O 27%"}, {"frequency_cm-1": 170, "symmetry": "E", "area_percent_of_strongest": 20, "kinetic_energy_and_motion": "O 49%, Nb 21%, Sr 15%"}, {"frequency_cm-1": 181, "symmetry": "E", "area_percent_of_strongest": 5, "kinetic_energy_and_motion": "O 50%, Ga 28%"}, {"frequency_cm-1": 194, "symmetry": "A1", "area_percent_of_strongest": 2, "kinetic_energy_and_motion": "O 43%, Ga 43%"}, {"frequency_cm-1": 197, "symmetry": "E", "area_percent_of_strongest": 14, "kinetic_energy_and_motion": "O 57%, Sr 20%"}, {"frequency_cm-1": 205, "symmetry": "A1", "area_percent_of_strongest": 8, "kinetic_energy_and_motion": "O 68%, Si 21%; shifts SiO₄ groups"}, {"frequency_cm-1": 225, "symmetry": "E", "area_percent_of_strongest": 4, "kinetic_energy_and_motion": "O 50%, Ga 43%"}, {"frequency_cm-1": 243, "symmetry": "A1", "area_percent_of_strongest": 41, "kinetic_energy_and_motion": "O 84%"}, {"frequency_cm-1": 257, "symmetry": "E", "area_percent_of_strongest": 7, "kinetic_energy_and_motion": "O 67%, Ga 26%"}, {"frequency_cm-1": 293, "symmetry": "E", "area_percent_of_strongest": 10, "kinetic_energy_and_motion": "O 86%"}, {"frequency_cm-1": 307, "symmetry": "E", "area_percent_of_strongest": 27, "kinetic_energy_and_motion": "O 70%, Nb 16%"}, {"frequency_cm-1": 327, "symmetry": "E", "area_percent_of_strongest": 6, "kinetic_energy_and_motion": "O 84%"}, {"frequency_cm-1": 344, "symmetry": "A1", "area_percent_of_strongest": 20, "kinetic_energy_and_motion": "O 66%, Ga 31%"}, {"frequency_cm-1": 433, "symmetry": "E", "area_percent_of_strongest": 10, "kinetic_energy_and_motion": "O 89%"}, {"frequency_cm-1": 443, "symmetry": "E", "area_percent_of_strongest": 11, "kinetic_energy_and_motion": "O 90%"}, {"frequency_cm-1": 474, "symmetry": "E", "area_percent_of_strongest": 4, "kinetic_energy_and_motion": "O 86%"}, {"frequency_cm-1": 513, "symmetry": "E", "area_percent_of_strongest": 1, "kinetic_energy_and_motion": "O 76%"}, {"frequency_cm-1": 546, "symmetry": "E", "area_percent_of_strongest": 2, "kinetic_energy_and_motion": "O 61%, Si 28%; bends SiO₄ groups"}, {"frequency_cm-1": 548, "symmetry": "A1", "area_percent_of_strongest": 100, "kinetic_energy_and_motion": "O 99%"}, {"frequency_cm-1": 588, "symmetry": "E", "area_percent_of_strongest": 3, "kinetic_energy_and_motion": "O 70%, Si 16%"}, {"frequency_cm-1": 601, "symmetry": "A1", "area_percent_of_strongest": 95, "kinetic_energy_and_motion": "O 80%, Si 18%; bends SiO₄ groups"}, {"frequency_cm-1": 650, "symmetry": "E", "area_percent_of_strongest": 5, "kinetic_energy_and_motion": "O 92%; stretches Ga–O"}, {"frequency_cm-1": 686, "symmetry": "E", "area_percent_of_strongest": 25, "kinetic_energy_and_motion": "O 91%; stretches Ga–O"}, {"frequency_cm-1": 792, "symmetry": "A1", "area_percent_of_strongest": 25, "kinetic_energy_and_motion": "O 98%; stretches Ga–O"}, {"frequency_cm-1": 872, "symmetry": "E", "area_percent_of_strongest": "<1", "kinetic_energy_and_motion": "O 64%, Si 36%; stretches Si–O antisymmetrically"}, {"frequency_cm-1": 891, "symmetry": "A1", "area_percent_of_strongest": 8, "kinetic_energy_and_motion": "O 98%; stretches Si–O symmetrically"}, {"frequency_cm-1": 929, "symmetry": "E", "area_percent_of_strongest": "<1", "kinetic_energy_and_motion": "O 67%, Si 33%; stretches Si–O antisymmetrically"}, {"frequency_cm-1": 999, "symmetry": "A1", "area_percent_of_strongest": 13, "kinetic_energy_and_motion": "O 57%, Si 43%; stretches Si–O antisymmetrically"}], "optical_modes_by_where_symmetry_allows_them": {"Raman": "10A1", "infrared": "12A2", "Raman and infrared": "22E"}, "mean_electronic_permittivity": 3.3}, "ground_state": {"method": "r²SCAN", "program": "dft", "energy_above_hull_meV_per_atom": 0, "magnetic_order": "none"}, "notes_on_the_results": {"notes": ["The line at 601 cm⁻¹ is 95% as strong as the strongest, so a small error could make them change places.", "In the vibration at 548 cm⁻¹, with the largest move of an atom taken as 0.1 Å, the first-order changes of length include −0.01 to +0.06 Å for Ga–O (1.83 to 1.86 Å long, and changing most at 1.83), +0.04 Å for Nb–O (1.99 Å long) and −0.10 to 0.00 Å for Sr–O (2.50 to 2.92 Å long, and changing most at 2.50).", "For the three strongest lines, the sites with at least 15% of the kinetic energy are: O2 (98%) in the A1 line at 548 cm⁻¹; O3 (65%) and Si (18%) in the A1 line at 601 cm⁻¹; O3 (52%) and O2 (24%) in the A1 line at 243 cm⁻¹. An element's sites are numbered in the structure's order.", "Polar modes are given at their transverse frequencies, with only the Raman area that is scattered within about 15 cm⁻¹ of those. Their longitudinal and oblique waves scatter at other frequencies, up to 1034 cm⁻¹, and are left out of the lines, the total and the shares.", "The remaining notes are on the crystal's structure and ground state.", "Learned potentials relaxed some other structures of this formula and put them higher, and DFT didn't calculate them, so one may still be lower."]}, "run_times": {"this_property": ["r²SCAN DFPT Γ-point phonons, permittivity and Born charges with their ground state (23 atoms, 36 k-points, further k-points of its own for the field's response): 52 s on 16 vCPUs (AMD EPYC).", "r²SCAN DFPT Raman tensors and χ⁽²⁾ with their ground state (23 atoms, 12 k-points, 36-point k-mesh for the density and further k-points of its own for the field's response): 73 s on 16 vCPUs (AMD EPYC).", "Together these used 33 vCPU-minutes."]}}